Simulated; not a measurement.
{"material": "amorphous Ga₆₈In₃₂ oxide", "nominal_atomic_percent": {"Ga": 27.2, "In": 12.8, "O": 60.0}, "how_its_cells_were_made": "The learned potential PET-MAD-S 1.6 cooled 6 melts of about 100 atoms (starting temperature 3100 to 3400 K) at 68 to 74 K/ps, with its pressure corrected to DFT's, to 45% of their starting temperature, and then to 300 K in a few ps. VASP, in r²SCAN+rVV10 without spin, then relaxed each glass's atoms and volume at 0 K. Springs kept the hot anions from pairing. So fast a quench leaves more disorder than a real glass has, and the composition may really crystallise or unmix.", "cell": "Number 6 of 6. One cell's values scatter about the glass's.", "atoms_in_the_cell": {"Ga": 27, "In": 13, "O": 60}, "structure": {"method": "A learned potential's quench, last relaxed in r²SCAN+rVV10 by our DFT code.", "cubic_cell_side_angstrom": 10.801, "positions_angstrom": {"Ga": [[1.05, 1.4, 3.15], [8.21, 8.29, 3.37], [1.9, 10.21, 8.67], [7.6, 10.13, 0.61], [4.43, 8.23, 7.58], [4.32, 3.55, 2.06], [4.99, 6.62, 5.2], [8.72, 1.86, 2.44], [6.9, 7.53, 9.61], [7.08, 10.07, 7.94], [2.99, 4.94, 10.45], [10.66, 9.89, 1.89], [6.35, 5.01, 0.05], [5.48, 8.17, 1.55], [0.68, 3.58, 1.23], [3.72, 2.11, 4.76], [9.98, 8.84, 10.07], [8.91, 1.67, 6.86], [4.88, 10.06, 9.69], [9.51, 5.17, 2.91], [3.33, 6.52, 2.79], [10.01, 4.57, 6.03], [0.86, 6.8, 1.19], [6.52, 5.74, 2.91], [2.99, 1.81, 10.2], [5.0, 4.99, 8.24], [9.2, 7.38, 7.4]], "In": [[9.97, 10.02, 5.0], [7.94, 4.06, 8.33], [0.66, 7.34, 4.75], [2.51, 4.79, 6.26], [6.96, 3.33, 4.62], [3.15, 9.99, 5.2], [3.3, 10.05, 1.54], [1.41, 1.74, 6.81], [6.24, 10.64, 3.98], [1.49, 6.83, 8.5], [5.17, 1.6, 7.31], [10.34, 1.27, 9.97], [6.16, 1.91, 10.75]], "O": [[4.92, 6.41, 7.07], [8.19, 8.51, 10.52], [10.36, 0.76, 6.29], [7.04, 9.15, 2.22], [1.52, 6.91, 2.88], [7.32, 0.78, 6.97], [4.73, 4.5, 10.07], [4.2, 2.04, 0.99], [3.06, 10.55, 10.21], [10.13, 2.35, 0.96], [7.77, 9.44, 4.76], [4.9, 0.83, 5.42], [1.48, 3.1, 2.78], [2.98, 5.13, 8.38], [10.31, 7.43, 8.88], [7.5, 1.47, 4.0], [10.1, 0.7, 3.23], [9.52, 10.49, 0.51], [5.31, 9.91, 0.69], [1.19, 6.36, 6.51], [7.36, 3.53, 10.32], [10.59, 5.24, 1.41], [6.41, 5.33, 4.74], [5.17, 8.17, 9.34], [3.61, 7.96, 1.54], [8.56, 3.31, 6.07], [4.49, 8.43, 5.7], [2.6, 0.08, 7.08], [1.26, 9.33, 4.74], [6.0, 3.59, 7.46], [4.27, 10.25, 3.36], [0.07, 10.15, 9.06], [1.45, 0.08, 1.86], [3.41, 5.81, 4.6], [7.65, 8.33, 7.9], [5.19, 10.14, 7.8], [6.93, 0.01, 9.71], [8.54, 3.64, 3.05], [5.28, 7.09, 3.23], [2.67, 8.5, 8.24], [7.39, 1.07, 1.38], [9.28, 2.36, 8.54], [1.99, 3.39, 10.71], [3.37, 5.05, 1.62], [6.06, 4.34, 1.82], [4.8, 3.1, 3.76], [9.82, 8.11, 5.88], [8.2, 6.51, 2.85], [0.72, 3.62, 6.38], [10.32, 5.51, 4.49], [6.35, 6.79, 0.64], [9.97, 8.74, 3.17], [6.81, 5.76, 9.06], [4.63, 1.62, 9.29], [1.5, 1.49, 9.03], [1.78, 6.3, 10.5], [3.39, 2.88, 6.43], [0.32, 8.45, 0.7], [9.11, 5.53, 7.33], [2.14, 1.19, 4.63]]}}, "density": {"method": "The volume that VASP's r²SCAN+rVV10 gave after the learned potential's quench.", "known_error": "It was 4% from the measured density (root mean square) in 45 oxide glasses and dense films.", "g_per_cm3": 5.71}, "thermal_conductivity": {"method": "Calculated by the harmonic theory of Allen and Feldman, in r²SCAN+rVV10 without spin, by our plane-wave PAW DFT code. That relaxed the cell's atoms again at its volume, to 0.003 eV/Å, and found its force constants by perturbation theory, at 500 eV and Γ. They were interpolated to 4×4×4 wavevectors, with the long-ranged forces of the Born charges. A mode's diffusivity sums its couplings to the others by the heat flux, and we gave that sum's delta function a Gaussian's standard deviation of 1 meV, which is four spacings of the lower half of the modes. The modes have Bose–Einstein statistics, and the structure is frozen at every temperature. Anharmonicity, the long free paths of sound waves, any electrons' heat and a film's interfaces are left out.", "known_error": "It usually reads low, and it failed its check on films. For about 55 bulk oxide glasses at room temperature, it gave a median 0.8 of the measured value, and 0.65 to 1.1 for eight in ten. About a quarter of those were measured as diffusivities, which we multiplied by our own heat capacities. For 19 oxide and nitride films the median was 0.8 too, but that range was 0.5 to 1.6, and it predicted the changes between one laboratory's films no better than assuming none. In–Zn and In–Ga–Zn oxides read 0.45 to 0.75, and no oxide of Hf or Zr could be checked. Other temperatures are nearly unchecked, and the cold values can be much lower still, as Si₃N₄'s was at 100 K.", "at_300_k_w_per_m_k": 0.823, "along_x_y_and_z_at_300_k_w_per_m_k": [0.76, 0.902, 0.808], "by_temperature_w_per_m_k": {"100 K": 0.466, "150 K": 0.613, "200 K": 0.71, "250 K": 0.777, "300 K": 0.823, "400 K": 0.88, "500 K": 0.911, "600 K": 0.93}}, "dielectric_response": {"method": "Perturbation theory in r²SCAN+rVV10 by our DFT code, on a shifted 2×2×2 mesh, with the ions' part from the harmonic modes at Γ. One soft mode can dominate that part in a cell.", "known_error": "These weren't themselves checked against measurements. In 356 oxide cells both constants were a median 2% above those of a method in VASP, whose static constant erred by about 25% against measured oxides. That one was 1.6 to 1.8 times too high for five of nine films with much La or Zr, and only 0.4 to 0.6 of the four highest measured constants, those of Nb₂O₅, SrTa₂O₆, LaLuO₃ and a bismuth borate.", "electronic_dielectric_constant": 3.81, "static_dielectric_constant": 12.1, "mean_born_charges_e": {"Ga": 2.93, "In": 3.25, "O": -2.02}}, "run_times": ["r²SCAN+rVV10 relaxation, perturbation theory with a field and Allen–Feldman sums in our DFT code (100 atoms): 610 s on 16 vCPUs (AMD EPYC)."]}